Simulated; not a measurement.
{"material": "amorphous SiO₂/largely crystalline HfO₂ with an oxide layer of 75% Sn and 25% Nd", "family": "dipole layers between amorphous silica and largely crystalline hafnia", "design": {"dopant": "Sn", "codopant": "Nd", "share": 25}, "added_cations_1e14_per_cm2": {"Nd": 1.81, "Sn": 5.44}, "method": "Learned potentials made this structure. NEP89 quenched the two films, and PET-MAD relaxed them, and then, with every mass set to 25 u, melted the middle of the stack at 5000 K, held it at 3200 K for 4.5 ps, cooled it to 1400 K in 9 ps and then to 100 K, and relaxed it. r²SCAN in our DFT code at 500 eV (PAW, Γ point, dipole correction) then relaxed it for up to 12 steps, towards 0.12 eV/Å. Atoms tagged 0 stayed where the potentials put them, and those tagged 2 moved as one body. The undoped stacks' and crystalline oxides' values were calculated beforehand in our DFT code, with the same PAW files. A threshold shift is the vacuum step of a blank, which is the same stack with a layer of HfO₂, less this stack's. The learned potential is poor for open 4f shells, so it melted La in place of Nd, and only the DFT relaxation tells the two apart. There Nd is trivalent, with its 4f electrons held in the core, so their levels are left out of the gap.", "check_against_measurements": "This method missed its check: for six elements, differences between mean shifts were 0.32 V off, where 0.25 was allowed and predicting no change gives 0.44. That supports a large change's direction, and not its size. The other quantities are unchecked. No measured shift was compared for Nd. No measured shift was compared for Sn.", "limits": "There is no silicon channel, gate metal or fixed charge, and the layer was put at the interface by hand. The potentials have no explicit long-range electrostatics. PET-MAD's energies favour large dipoles more than r²SCAN's do, so it probably exaggerates differences between layers. The slab's free faces can set its gap. The melt's height is fixed by an assumed volume for each oxide, which the added thickness mostly repeats.", "note": "This is one small glass. Its step scatters from glass to glass by 0.6 to 1.2 V, depending on the layer, so only the mean of many is a prediction. A state's shares are as our DFT code divides it among the atoms, and another division would give other shares.", "caution": "Some of these results are doubtful; see the notes after them.", "zero_of_the_shifts": "The blank only adds HfO₂ to HfO₂, which should shift nothing, yet its vacuum step lies 0.26 ± 0.05 V from that of the stack with no layer, for an unknown cause. So the zero of these shifts is unsure by about that much, and those from the blank were mostly more negative than the measured ones. This layer's mean shift is negative from the blank and positive from the stack with no layer, so the calculation doesn't show which way it moves a threshold.", "threshold_shift_of_all_cells_V": {"mean": -0.174, "standard_error": 0.07, "cells": 122, "mean_from_the_stack_with_no_layer": 0.072}, "r2SCAN": {"vacuum_step_hafnia_less_silica_eV": -1.214, "slab_gap_eV": 2.778, "highest_filled_state_shares": {"Si": 0.0, "O": 0.95, "Hf": 0.05, "Nd": 0.0, "Sn": 0.0}, "lowest_empty_state_shares": {"Si": 0.04, "O": 0.59, "Hf": 0.02, "Nd": 0.01, "Sn": 0.35}, "threshold_shift_V": -0.479, "largest_force_left_eV_per_angstrom": 0.119, "dopants": {"Nd": {"effective_coordination_number": 5.66, "oxygen_bond_angstrom": 2.391, "share_of_its_oxygens_on_Si": 0.55, "share_of_its_oxygens_on_Hf": 0.36}, "Sn": {"effective_coordination_number": 4.7, "oxygen_bond_angstrom": 2.014, "share_of_its_oxygens_on_Si": 0.48, "share_of_its_oxygens_on_Hf": 0.33}}, "Si_O_Si_bridges": 39, "oxygens_on_one_Si": 18, "O_O_bonds": 0}, "structure_from_the_learned_potentials": {"cell_angstrom": [10.5, 10.5, 29.0], "elements": "Si O O O O O Si O O O O O Si Si O Si O O O Si O O O Si O Si Si Si O O Si Si O Si Si Si O O O Si Si O Si O O Si O O O O O Si O Si O O O O Si O Si O Si O O O O O O O O O O O O O O O Hf Hf O O O O O Hf Hf Hf Hf O O O O O O O Hf O Hf Hf O Hf O Hf Hf O O O O O Hf O O O O O O Hf O O O Hf O O Hf Hf O Hf O O Hf O Hf Hf O Hf O O O O O O Hf Hf O Nd O Nd Sn O Sn O O O O O Sn O Sn O O O Sn O Sn O O", "tags": "11011111001111111000010010000111011000100000100000101010101000101110011111122212122121211121221121222221222111211212211212111112221221221112221111111111111111111111111", "positions_angstrom": [[10.183, 1.629, 11.511], [4.67, 7.635, 11.463], [5.498, 1.942, 7.578], [4.023, 7.089, 14.48], [0.335, 0.186, 11.75], [3.416, 8.393, 9.369], [2.596, 7.001, 9.123], [4.775, 1.134, 16.129], [8.62, 5.064, 6.478], [3.021, 6.167, 7.785], [3.706, 1.952, 12.332], [8.588, 1.724, 11.844], [4.724, 8.753, 10.244], [7.243, 3.365, 14.71], [5.634, 5.626, 10.17], [7.224, 2.598, 11.837], [0.974, 3.069, 15.502], [2.45, 4.68, 5.576], [6.457, 4.384, 7.807], [3.416, 8.642, 6.039], [3.221, 0.674, 7.218], [8.06, 5.796, 9.149], [1.993, 8.897, 6.835], [6.089, 3.212, 6.756], [0.136, 7.73, 14.847], [8.752, 9.887, 7.1], [2.376, 6.126, 6.27], [6.188, 8.374, 7.59], [5.011, 3.895, 5.752], [3.766, 1.666, 9.686], [4.398, 6.024, 11.132], [4.528, 1.342, 11.068], [9.232, 0.253, 5.801], [7.233, 5.518, 10.538], [5.194, 10.317, 16.928], [0.744, 7.982, 7.362], [3.233, 3.182, 7.571], [9.786, 8.64, 7.273], [1.064, 7.497, 8.898], [7.53, 5.58, 7.594], [8.826, 3.444, 6.38], [0.48, 1.343, 7.418], [0.002, 1.269, 5.859], [3.533, 9.895, 5.009], [2.959, 6.015, 10.359], [3.462, 3.5, 5.972], [7.404, 2.807, 5.908], [4.726, 8.61, 6.973], [8.807, 0.345, 8.42], [3.287, 2.171, 5.065], [7.528, 4.033, 11.141], [3.953, 1.818, 8.12], [0.467, 2.771, 12.393], [2.821, 0.724, 5.612], [4.386, 5.01, 12.362], [9.991, 2.781, 5.452], [6.054, 1.842, 10.986], [9.069, 2.975, 7.922], [1.068, 4.405, 16.416], [6.768, 6.92, 7.172], [9.789, 1.638, 8.479], [0.836, 6.633, 6.432], [7.741, 7.75, 12.855], [7.237, 9.408, 6.926], [4.561, 10.164, 11.104], [10.367, 1.959, 9.932], [6.637, 2.64, 13.35], [3.229, 7.18, 5.358], [1.272, 0.677, 5.098], [6.554, 8.831, 12.936], [7.524, 6.601, 11.696], [5.993, 8.658, 9.22], [3.766, 5.334, 20.293], [10.338, 5.254, 15.713], [1.063, 4.085, 17.985], [10.116, 5.378, 23.942], [2.059, 5.383, 23.981], [7.628, 3.635, 22.173], [5.078, 3.079, 16.444], [0.911, 0.128, 23.562], [2.298, 5.523, 16.314], [10.154, 3.627, 21.984], [2.061, 8.877, 23.981], [9.043, 5.358, 20.361], [4.861, 5.389, 23.923], [10.466, 0.218, 19.839], [3.492, 8.882, 22.446], [2.552, 5.445, 18.651], [5.215, 7.214, 19.843], [6.327, 9.006, 20.029], [4.863, 1.889, 23.924], [1.029, 10.238, 18.004], [10.153, 7.129, 21.985], [4.902, 7.134, 21.964], [1.661, 5.016, 13.52], [3.885, 1.872, 20.301], [8.744, 5.385, 22.469], [8.963, 8.732, 16.634], [8.744, 1.885, 22.469], [0.912, 7.13, 23.563], [7.63, 7.137, 22.173], [6.152, 0.137, 23.556], [4.861, 8.886, 23.92], [2.459, 8.776, 18.566], [0.913, 3.629, 23.564], [2.373, 0.129, 22.163], [4.901, 3.632, 21.968], [8.966, 1.909, 20.31], [9.032, 8.874, 20.304], [3.937, 3.904, 18.04], [6.154, 3.636, 23.556], [1.104, 5.307, 20.148], [1.079, 8.92, 20.109], [7.301, 5.387, 23.986], [6.347, 1.809, 19.906], [2.376, 3.632, 22.166], [10.117, 8.885, 23.941], [10.448, 3.569, 19.858], [6.248, 5.387, 19.99], [2.063, 1.878, 23.981], [6.491, 0.085, 17.924], [6.154, 7.137, 23.553], [6.394, 3.578, 18.156], [9.073, 7.046, 18.5], [5.078, 0.181, 19.897], [7.914, 8.875, 18.631], [6.036, 4.401, 15.161], [3.493, 1.882, 22.449], [7.304, 1.888, 23.991], [7.626, 0.138, 22.174], [5.047, 3.579, 19.808], [7.301, 8.888, 23.987], [3.492, 5.384, 22.449], [7.8, 1.937, 18.52], [2.373, 7.132, 22.162], [8.744, 8.888, 22.467], [0.984, 1.895, 19.865], [3.892, 7.084, 18.271], [2.144, 8.611, 16.312], [4.9, 0.135, 21.968], [10.121, 1.879, 23.937], [10.152, 0.125, 21.982], [10.479, 7.088, 19.943], [7.802, 5.351, 18.68], [7.228, 2.391, 16.01], [4.51, 9.237, 13.643], [9.188, 8.367, 12.509], [5.635, 6.657, 16.081], [0.013, 3.859, 13.964], [5.376, 9.072, 15.937], [0.309, 9.563, 16.295], [8.965, 3.614, 18.409], [8.963, 0.226, 18.401], [0.062, 0.085, 14.668], [6.559, 7.284, 18.246], [3.752, 8.86, 20.289], [3.251, 3.715, 13.268], [2.07, 8.515, 13.304], [2.091, 7.072, 14.879], [7.763, 5.673, 16.665], [3.664, 3.344, 15.085], [4.058, 10.126, 18.117], [9.066, 6.849, 15.812], [1.327, 7.087, 18.384], [0.249, 9.317, 13.151], [7.705, 7.027, 14.348], [8.596, 4.034, 14.111]]}, "structure_after_r2SCAN": {"cell_angstrom": [10.5, 10.5, 29.0], "elements": "Si O O O O O Si O O O O O Si Si O Si O O O Si O O O Si O Si Si Si O O Si Si O Si Si Si O O O Si Si O Si O O Si O O O O O Si O Si O O O O Si O Si O Si O O O O O O O O O O O O O O O Hf Hf O O O O O Hf Hf Hf Hf O O O O O O O Hf O Hf Hf O Hf O Hf Hf O O O O O Hf O O O O O O Hf O O O Hf O O Hf Hf O Hf O O Hf O Hf Hf O Hf O O O O O O Hf Hf O Nd O Nd Sn O Sn O O O O O Sn O Sn O O O Sn O Sn O O", "tags": "11011111001111111000010010000111011000100000100000101010101000101110011111122212122121211121221121222221222111211212211212111112221221221112221111111111111111111111111", "positions_angstrom": [[10.264, 1.387, 11.459], [4.788, 7.498, 11.448], [5.498, 1.942, 7.578], [4.387, 6.764, 14.398], [0.382, -0.084, 11.66], [3.44, 8.338, 9.421], [2.61, 6.96, 9.143], [5.225, 0.753, 16.07], [8.62, 5.064, 6.478], [3.021, 6.167, 7.785], [3.866, 1.794, 12.288], [8.658, 1.488, 11.741], [4.779, 8.644, 10.261], [7.458, 3.338, 14.389], [5.763, 5.527, 10.153], [7.354, 2.434, 11.58], [1.355, 2.662, 15.288], [2.45, 4.68, 5.576], [6.457, 4.384, 7.807], [3.416, 8.642, 6.039], [3.221, 0.674, 7.218], [8.135, 5.805, 9.105], [1.993, 8.897, 6.835], [6.089, 3.212, 6.756], [0.509, 7.244, 14.915], [8.752, 9.887, 7.1], [2.376, 6.126, 6.27], [6.188, 8.374, 7.59], [5.011, 3.895, 5.752], [3.81, 1.527, 9.672], [4.496, 5.892, 11.085], [4.636, 1.182, 11.016], [9.232, 0.253, 5.801], [7.367, 5.354, 10.479], [5.682, 9.93, 16.822], [0.744, 7.982, 7.362], [3.233, 3.182, 7.571], [9.786, 8.64, 7.273], [1.085, 7.482, 8.899], [7.53, 5.58, 7.594], [8.826, 3.444, 6.38], [0.48, 1.343, 7.418], [0.002, 1.269, 5.859], [3.533, 9.895, 5.009], [3.041, 5.938, 10.334], [3.462, 3.5, 5.972], [7.404, 2.807, 5.908], [4.726, 8.61, 6.973], [8.807, 0.345, 8.42], [3.287, 2.171, 5.065], [7.706, 3.79, 10.775], [3.953, 1.818, 8.12], [0.574, 2.463, 12.365], [2.821, 0.724, 5.612], [4.508, 4.839, 12.273], [9.991, 2.781, 5.452], [6.164, 1.633, 10.811], [9.069, 2.975, 7.922], [1.495, 3.928, 16.301], [6.768, 6.92, 7.172], [9.789, 1.638, 8.479], [0.836, 6.633, 6.432], [8.036, 7.401, 12.909], [7.237, 9.408, 6.926], [4.657, 10.018, 11.162], [10.444, 1.847, 9.916], [6.74, 2.737, 13.037], [3.229, 7.18, 5.358], [1.272, 0.677, 5.098], [6.856, 8.483, 12.921], [7.738, 6.234, 11.777], [6.024, 8.61, 9.217], [4.286, 4.865, 20.164], [10.652, 4.742, 15.756], [1.603, 3.551, 17.856], [10.661, 4.873, 23.82], [2.604, 4.879, 23.859], [8.172, 3.131, 22.051], [5.568, 2.7, 16.275], [1.456, -0.377, 23.44], [2.682, 5.083, 16.175], [10.698, 3.122, 21.862], [2.605, 8.372, 23.859], [9.56, 4.908, 20.208], [5.405, 4.885, 23.801], [11.022, -0.278, 19.736], [4.036, 8.377, 22.324], [3.076, 4.959, 18.505], [5.725, 6.729, 19.717], [6.842, 8.546, 19.93], [5.407, 1.384, 23.802], [1.502, 9.756, 17.877], [10.698, 6.625, 21.863], [5.447, 6.629, 21.842], [1.93, 4.746, 13.489], [4.395, 1.385, 20.157], [9.289, 4.88, 22.347], [9.34, 8.355, 16.572], [9.288, 1.38, 22.347], [1.456, 6.625, 23.441], [8.174, 6.632, 22.051], [6.697, -0.367, 23.434], [5.406, 8.382, 23.798], [2.96, 8.304, 18.421], [1.457, 3.124, 23.442], [2.918, -0.375, 22.041], [5.446, 3.128, 21.846], [9.523, 1.424, 20.24], [9.558, 8.271, 20.151], [4.492, 3.506, 17.913], [6.698, 3.132, 23.434], [1.633, 4.809, 20.012], [1.61, 8.436, 19.987], [7.846, 4.882, 23.864], [6.874, 1.304, 19.938], [2.92, 3.128, 22.044], [10.661, 8.381, 23.819], [11.0, 3.079, 19.738], [6.758, 4.877, 19.828], [2.607, 1.374, 23.859], [6.984, -0.321, 17.823], [6.698, 6.632, 23.431], [6.918, 2.966, 18.057], [9.661, 6.458, 18.197], [5.58, -0.308, 19.792], [8.403, 8.41, 18.533], [6.24, 4.276, 14.992], [4.037, 1.377, 22.327], [7.848, 1.384, 23.869], [8.17, -0.366, 22.052], [5.551, 3.08, 19.691], [7.845, 8.384, 23.865], [4.036, 4.88, 22.327], [8.312, 1.416, 18.579], [2.917, 6.628, 22.04], [9.288, 8.383, 22.345], [1.522, 1.4, 19.75], [4.431, 6.599, 18.096], [2.611, 8.187, 16.18], [5.445, -0.37, 21.846], [10.665, 1.374, 23.815], [10.696, -0.379, 21.86], [10.986, 6.575, 19.792], [8.296, 4.79, 18.53], [7.494, 2.213, 15.538], [4.819, 8.872, 13.623], [9.517, 7.933, 12.518], [6.052, 6.374, 16.012], [0.252, 3.585, 13.916], [5.847, 8.719, 15.792], [0.735, 9.059, 16.192], [9.482, 3.083, 18.312], [9.462, -0.264, 18.368], [0.442, -0.346, 14.62], [7.088, 6.838, 18.156], [4.274, 8.35, 20.152], [3.564, 3.494, 13.3], [2.331, 8.144, 13.192], [2.455, 6.652, 14.753], [8.081, 5.143, 16.554], [4.04, 2.894, 15.027], [4.564, 9.645, 18.001], [9.444, 6.4, 15.903], [1.863, 6.611, 18.273], [0.544, 9.006, 13.016], [8.05, 6.752, 14.438], [8.848, 3.974, 13.835]]}, "notes_on_the_results": {"known_limit": "Where our DFT code holds a lanthanide's 4f shell in the core, it uses pslibrary's PAW files with an added f projector. That projector was set by agreement with VASP, so a repeat in VASP isn't wholly independent. "}, "run_times": ["melt and quench of 2 cells with the learned potential PET-MAD, 64 runs (167 atoms): 2,183 to 5,127 s each on 4 vCPUs (AMD EPYC, Intel Xeon).", "r²SCAN relaxation in our DFT code, 128 runs (167 atoms): 126 to 1,354 s each on 16 vCPUs (AMD EPYC, Intel Xeon).", "HSE06 single point in our DFT code, 3 runs (167 atoms): 932 to 1,155 s each on 16 vCPUs (Intel Xeon)."]}